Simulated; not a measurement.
{"formula": "Th(SO4)2·9H2O", "space_group": "P2_1/m", "property": "effective masses", "method": {"name": "r²SCAN+rVV10 without spin–orbit coupling or phonons, as the bare bands' conductivity masses, averaged over each edge's carriers at 300 K", "program": "The DFT code and BoltzTraP2 26.3.1"}, "notes": ["A carrier's mass is the harmonic mean over directions.", "The distance to the next band is the least at one k-point, among the states within 0.1 eV of the edge.", "A density-of-states mass gives the effective density of states at 300 K, and can lie under the conductivity mass where a band isn't parabolic.", "Values are capped at 50 mₑ. A heavier mass is only rough, and the interpolation's noise can make it far too light.", "In reality an actinide's 5f bands are much changed by spin–orbit coupling and by correlation, which are left out, so the figures for any edge that is made of them are only a rough guide.", "Coordinates of k are in the reciprocal axes of the conventional cell.", "The remaining notes are on the crystal's structure and ground state.", "In a crystal of molecules, the gap in r²SCAN+rVV10 was typically 35 to 45% narrower than by G₀W₀ in our tests."], "caution": "Some of these results are doubtful; see the notes after them.", "values": {"electron_mass_mₑ": "over 50", "electron_masses_by_direction_mₑ": {"along b": "over 50", "at 4° from c": "over 50", "at 4° from the normal to the bc plane": "over 50"}, "electron_density_of_states_mass_mₑ": 23, "effective_density_of_conduction_states_at_300_K_per_cm3": 2.8e+21, "conduction_bottom_at": "zone-boundary point k = (0.5, 0, 0)", "distance_to_the_next_conduction_band_eV": 0.0, "hole_mass_mₑ": 21, "hole_masses_by_direction_mₑ": {"along b": 14, "at 11° from a": 24, "at 11° from the normal to the ab plane": 30}, "hole_density_of_states_mass_mₑ": 13, "effective_density_of_valence_states_at_300_K_per_cm3": 1.1e+21, "valence_top_at": "near k = (0.39, 0, −0.13)", "distance_to_the_next_valence_band_eV": 0.0}, "structure": {"cell": {"a": 7.271, "b": 12.293, "c": 7.775, "beta": 100.03}, "sites": [["Th", "2e", 0.2385, 0.25, 0.2135], ["H", "4f", 0.0309, 0.6056, 0.6057], ["H", "4f", -0.001, 0.1198, 0.9051], ["H", "4f", 0.2058, 0.6231, 0.3547], ["H", "4f", 0.169, 0.0576, 0.4596], ["H", "4f", 0.1869, 0.6853, 0.8795], ["H", "4f", 0.1841, 0.0506, 0.9694], ["H", "4f", 0.3031, 0.5986, 0.1996], ["H", "4f", 0.4361, 0.1862, 0.5835], ["H", "4f", 0.4438, 0.1861, 0.9156], ["S", "4f", 0.3843, 0.5309, 0.7433], ["O", "2e", 0.4406, 0.25, 0.5089], ["O", "2e", 0.4516, 0.25, 0.9918], ["O", "2e", 0.891, 0.25, 0.1522], ["O", "4f", 0.1027, 0.1204, 0.4003], ["O", "4f", 0.1164, 0.1161, -0.0053], ["O", "4f", 0.1862, 0.6241, 0.2285], ["O", "4f", 0.2518, 0.5578, 0.5813], ["O", "4f", 0.3011, 0.5593, 0.8975], ["O", "4f", 0.44, 0.0935, 0.2538], ["O", "4f", 0.4291, 0.0863, 0.745]], "relaxed_in": "r²SCAN+rVV10", "starting_structure": "a measured one from the Crystallography Open Database"}, "ground_state": {"method": "r²SCAN+rVV10", "program": "dft", "energy_above_hull_meV_per_atom": 0, "magnetic_order": "none"}, "notes_on_the_results": {"notes": ["The conduction band comes within 0.02 eV of its bottom at a point near k = (0.39, 0, −0.13) too.", "Electrons, whose edge lies at the zone-boundary point k = (0.5, 0, 0): 57 mₑ along b, 110 at 4° from c and 380 at 4° from the normal to the bc plane, with a harmonic mean of 100. Their band comes within 0.02 eV of that edge at a point near k = (0.39, 0, −0.13), where the gap counts as direct. Their density-of-states mass, with all bands and valleys, is 22.9 mₑ. At the edge's own wavevector, the next band lies 0.04 eV higher. Among the states within 0.1 eV of the edge, that vertical distance falls to zero.", "HSE06 puts the valence top at zone-boundary point k = (0.5, 0, 0), so the holes' masses may differ from these.", "A check of the slopes at some points suggests that the interpolation makes the electrons about 9% too heavy.", "A check of the slopes at some points suggests that the interpolation makes the holes about 8% too heavy."], "on_the_method": {"known_error": "We have no test on crystals of molecules or on bands as narrow as its electrons' and holes', whose masses depend strongly on the functional, and whose real carriers often hop as small polarons."}}, "run_times": {"this_property": ["r²SCAN+rVV10 single point with band energies, 6 runs (76 atoms, 20 k-points): from 8 s (bands at 2 k-points) to 2.3 min (bands at 320 k-points) on 16 vCPUs, summing to 6.6 min.", "BoltzTraP2, band interpolation and Boltzmann transport (76 atoms, 28 bands, 116 irreducible k-points): 6 s on 4 vCPUs (Intel Xeon).", "Together these used 1.8 vCPU-hours."]}}